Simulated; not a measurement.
{"formula": "LaPtGa2Al4", "space_group": "P4/mmm", "property": "orbital make-up of the electronic states", "method": {"name": "r²SCAN, with Löwdin's projections of the states", "program": "our DFT code", "known_error": "In our tests on 61 crystals, our DFT code and VASP agreed within 0.05 eV on a centre and 1 point on a share nine times in ten, but another choice of orbitals often changes a share by 10 to 60% of itself, and typically moves a centre by 0.1 eV, or by 0.3 for an early metal's d and 0.7 for a metal's p."}, "notes": ["Our DFT code projects the states on free atoms' orbitals, made orthogonal by Löwdin's method, and our own script averages over energy, so counts and shares are approximate.", "A shell's centre is the mean energy of the middle 80% of its filled states, over all its element's atoms, and its marks are the means around their 10% and 90% points. Its count includes its share of the bonds, so a formally empty shell has one too.", "Energies are from the Fermi level, and states are counted down to −12 eV, or −17 for La 5d, Ga 4s, Ga 4p and Al 3p. A shell may have gaps between its marks, so its centre is a mean and needn't be a level. Weight in a distant band can pull a mark far out, and the centre too.", "Densities of states are of both spins, and are converged to about 5%, except beside narrow peaks and in dips. Those at the Fermi level are averaged over about 0.1 eV, so beside a steep edge they take in its tail.", "The rest of the states lies in shells that aren't named, such as most elements' outer s, or in no orbital, as between the atoms. Most metals' empty p shells aren't projected on, so their neighbours' counts and shares take in part of that weight.", "The d shell of La is wide enough to take in part of the neighbours' states, so its weight in the filled states and at the Fermi level can be too high.", "The f shell of La is empty in the free atom, so its count is mixed in from other states, and its weight in the filled states and at the Fermi level depends much on the projection.", "These states are calculated without spin–orbit coupling, which would split Pt 5d."], "structure": {"cell": {"a": 4.288, "c": 8.216}, "sites": [["La", "1a", 0, 0, 0], ["Pt", "1b", 0, 0, 0.5], ["Ga", "2h", 0.5, 0.5, 0.1482], ["Al", "4i", 0, 0.5, 0.3321]], "relaxed_in": "r²SCAN", "starting_structure": "a calculated one from the Open Quantum Materials Database"}, "values": {"filled_shells": {"La 5d": {"electrons_per_atom": 2.2, "centre_eV": -2.67, "lower_mark_eV": -7.2, "upper_mark_eV": -0.6}, "La 4f": {"electrons_per_atom": 0.2, "centre_eV": -1.47, "lower_mark_eV": -4.6, "upper_mark_eV": -0.2}, "Pt 5d": {"electrons_per_atom": 9.0, "centre_eV": -4.76, "lower_mark_eV": -6.1, "upper_mark_eV": -2.8}, "Ga 4s": {"electrons_per_atom": 1.0, "centre_eV": -7.19, "lower_mark_eV": -9.4, "upper_mark_eV": -3.4}, "Ga 4p": {"electrons_per_atom": 2.3, "centre_eV": -3.1, "lower_mark_eV": -7.1, "upper_mark_eV": -1.0}, "Al 3p": {"electrons_per_atom": 2.0, "centre_eV": -3.93, "lower_mark_eV": -8.3, "upper_mark_eV": -0.9}}, "states_at_the_fermi_level_per_eV_per_atom": 0.22, "mean_states_per_eV_per_atom_in_ranges_from_the_fermi_level": {"−1.5 to 0 eV": 0.32, "−0.3 to 0 eV": 0.24, "0 to 0.3 eV": 0.18, "0 to 1.5 eV": 0.32}, "shares_at_the_fermi_level_percent": {"Al 3p": 37, "Ga 4p": 23, "La 5d": 16, "La 4f": 7, "Ga 4s": 3, "Pt 5d": 2, "the rest": 12}, "states_at_the_fermi_level_per_eV_per_atom_of_its_element": {"La 5d": 0.27, "La 4f": 0.13, "Pt 5d": 0.044, "Ga 4s": 0.024, "Ga 4p": 0.2, "Al 3p": 0.17}}, "ground_state": {"method": "r²SCAN", "program": "our DFT code", "energy_above_hull_meV_per_atom": 0, "magnetic_order": "none"}, "notes_on_the_results": {"notes": ["Within 1.5 eV of the Fermi level the density of states, per eV and atom and averaged over about 0.1 eV, is highest (0.75) at the upper end of that range. Within 1.5 eV of the Fermi level it is lowest (0.16) at +0.25 eV."]}, "run_times": {"this_property": ["Our DFT code, r²SCAN single point with density of states (8 atoms, 320 k-points, 1,800-point k-mesh for the density of states): 32 s on 4 vCPUs (AMD EPYC)."]}}